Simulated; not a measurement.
{"subject": "Diffusion of one Sn adatom on Co(10-10)", "series": ["Adatoms on Co(10-10), in which the adatom changes", "Sn adatoms on metals' hcp (10-10) faces, in which the substrate's metal changes"], "substrate": "The cell has Co₆₄ and one adatom, in 10.06 × 8.18 Å at 90°, and is 23.1 Å high. It was cut from the hcp crystal (a = 2.516 Å in RPBE, and r²SCAN+rVV10's c/a of 1.626), with close-packed rows along x, and its lowest 24 atoms are held. In RPBE the slab's moments of over 0.3 μB are all parallel. The clean slab was relaxed in each semilocal method, also from one random shake, which found nothing lower by over 0.02 eV. No other reconstruction was tried, whatever the real face does.", "method": {"RPBE": "Plane-wave PAW in the DFT code, with a cutoff of 420 eV (the middle of a smooth one), 3 × 4 k-points shifted off Γ, Gaussian smearing of 0.15 eV extrapolated to zero, and a dipole correction. Spin is collinear, with a free moment. Each site and saddle is converged to 0.03 eV/Å on DFT's own forces, and each saddle's DFT curvature along its path is negative or nearly zero, unless a doubt says otherwise. Forces had an SCF tolerance of 1e-6 eV an atom, which is looser than the default. Each energy had the default, and the program's search for lower electronic states. In a magnetic slab that search keeps the order of the slab's moments.", "r²SCAN+rVV10": "Converged in the same way at its own lattice constant (-2.1%), with a cutoff of 510 eV. Its points began at RPBE's, and it had no search of its own for other sites or paths.", "search": "The learned potential PET-OMat-S v1.0.0, corrected to this case's 19 RPBE points, proposed the structures. From 8 unlike places it found 1 site and traced 2 paths between sites, and 1 exchange with one surface atom, of which DFT followed the lowest if it came within about 0.6 eV of the hops. Every energy here is DFT's, but which sites a saddle joins, and the stability of each point in other directions, rest on that corrected potential.", "left_out": "The energies have no zero-point or thermal part, and no spin–orbit coupling. The cell is neutral, and the surface has no defects but those named."}, "known_errors": ["Against 87 measured barriers on flat faces, mostly of metals, r²SCAN+rVV10's median error is 26% (0.08 eV), more often too high than too low, which misses our mark of 20%. Between cases that share an adatom or a substrate and differ by over 0.1 eV, it has the right order in 169 of 186 pairs, with a mean error of 47% of the mean difference. The measurements have errors too, and those of different laboratories sometimes differ severalfold. On the 67 that all three have, the median errors are 25% in r²SCAN+rVV10, 26% in PBEsol and 19% in RPBE.", "Against 26 measured adsorption energies of metal atoms, nearly all on metals, r²SCAN+rVV10's median error is 26% (0.53 eV; always guessing the measured median gives 15%), and it binds too strongly in 21. That misses our mark of 10%.", "A harder search from other starts, begun on another potential, was made for 24 random cases of this sort. It changed none of 31 barriers by over 0.03 eV, and 2 more had a value in only one of the searches. Rearranged structures are only met by chance, and it met one over 0.1 eV below the usual search's lowest in 1 of those cases. In one its lowest site was 1.6 eV (20%) higher.", "In 15 random cases on flat metals, two more layers with a finer k-mesh and more vacuum changed barriers by a mean of 0.01 eV (2% of their mean size) and at most 0.03 eV, and adsorption energies by a mean of 0.04 eV (1% or less of their mean size) and at most 0.14 eV. In 1 case the larger cell gave no barrier. In one more the two cells' lowest sites were unlike structures, 2.8 eV apart.", "In 11 random cases on flat metals, a wider cell changed barriers by a mean of 0.01 eV (3% of their mean size) and at most 0.07 eV, and adsorption energies by a mean of 0.04 eV (1% of their mean size) and at most 0.11 eV. In one more the two cells' lowest sites were unlike structures, 1.1 eV apart."], "meanings": "An adsorption energy is from the clean slab and the free atom, and is negative where the atom binds. A barrier for hopping is the highest saddle on the lowest route that was found from the adatom's lowest site to a copy of it, less that site's energy. A structure counts as rearranged, and not as a site, if an atom of the slab has left its place, or if the adatom lies over 2 Å below where it would touch the slab from above (by covalent radii). In an exchange the adatom takes a surface atom's place, and that atom becomes the adatom. Its barrier also counts from the lowest site.", "energies_eV": {"barrier for hopping, in the easiest direction": {"RPBE": 0.13, "r²SCAN+rVV10": 0.062}, "barrier for hopping, in any other direction": {"RPBE": 0.791, "r²SCAN+rVV10": 0.87}, "barrier for exchange with a surface atom": {"RPBE": 1.254, "r²SCAN+rVV10": 1.073}, "adsorption energy": {"RPBE": -3.887, "r²SCAN+rVV10": -4.576}}, "rates_per_second": {"about": "At 25, 100, 250 and 400 °C, for crossing one copy of that saddle from the site that its barrier counts from, by transition-state theory with no tunnelling or recrossing. Every method takes RPBE's prefactors, which treat the adatom alone, on a held slab, as a quantum harmonic oscillator. The prefactors haven't been checked against measurements, and an error of 0.1 eV in a barrier changes a rate 49-fold at 25 °C and 5.6-fold at 400 °C.", "hopping, in the easiest direction": {"prefactor": "1.8e12, 1.8e12, 1.8e12, 1.8e12 (from vibrations of 1.3, 2.3 and 3.8 THz at the site, and 1.6 and 3.9 THz across the saddle)", "RPBE": "1.2e10, 3.2e10, 1.0e11, 2.0e11", "r²SCAN+rVV10": "1.7e11, 2.7e11, 4.7e11, 6.3e11"}, "hopping, in any other direction": {"prefactor": "1.5e12, 1.5e12, 1.5e12, 1.5e12 (from vibrations of 1.3, 2.3 and 3.8 THz at the site, and 1.8 and 4.2 THz across the saddle)", "RPBE": "6.3e-2, 3.1e1, 3.5e4, 1.8e6", "r²SCAN+rVV10": "2.9e-3, 2.6e0, 6.1e3, 4.5e5"}, "exchange with a surface atom": {"prefactor": "1.8e12, 1.8e12, 1.8e12, 1.8e12 (assumed to be that for hopping in the easiest direction, so these rates may be tenfold off or more)", "RPBE": "1.2e-9, 2.1e-5, 1.5e0, 7.5e2", "r²SCAN+rVV10": "1.3e-6, 6.0e-3, 8.5e1, 1.7e4"}}, "routes_in_RPBE": {"barrier for hopping, in the easiest direction": "The route runs along the close-packed rows. On the corrected potential the route has 1 move, of 2.5 Å, and advances by (2.5, 0.0) Å.", "barrier for hopping, in any other direction": "The route runs across the close-packed rows. On the corrected potential the route has 1 move, of 4.1 Å, and advances by (0.0, -4.1) Å.", "barrier for exchange with a surface atom": "On the corrected potential the Co atom that is pushed out ends 4.5 Å from where the adatom was, across the close-packed rows."}, "sites_and_saddles_in_RPBE": {"lowest site": {"place": "a long bridge, in the trough", "nearest_neighbours_A": "2 Co at 2.68, 2 Co at 2.70", "height_over_the_clean_slab's_outermost_atom_A": 1.72, "most_displaced_atom_of_the_slab": "Co, by 0.04 Å", "adatom's_Bader_charge_e": 0.26, "adatom's_Hirshfeld_moment_muB_along_the_top_layer's": -0.23, "change_in_the_work_function_eV": -0.08, "atoms_around_the_adatom_A": "Sn 0.00 0.00 0.00; Co 0.00 -2.07 -1.71; Co 0.00 2.07 -1.71; Co 1.29 0.00 -2.37; Co -1.29 0.00 -2.37; Co -2.51 -2.04 -1.70; Co 2.51 -2.04 -1.70; Co 2.51 2.04 -1.70; Co -2.51 2.04 -1.70"}, "saddle of the hop in the easiest direction": {"energy_over_the_lowest_site_eV": 0.13, "place": "a hollow of the trough", "nearest_neighbours_A": "1 Co at 2.54, 2 Co at 2.91, 2 Co at 2.92", "height_over_the_clean_slab's_outermost_atom_A": 1.74, "most_displaced_atom_of_the_slab": "Co, by 0.17 Å", "adatom's_Bader_charge_e": 0.23, "adatom's_Hirshfeld_moment_muB_along_the_top_layer's": -0.23, "change_in_the_work_function_eV": -0.06, "adatom's_rough_share_of_the_motion_along_the_path": 0.93, "atoms_around_the_adatom_A": "Sn 0.00 0.00 0.00; Co 0.01 0.00 -2.54; Co -1.24 2.02 -1.70; Co -1.24 -2.02 -1.70; Co 1.25 2.02 -1.70; Co 1.25 -2.02 -1.70; Co -2.50 0.00 -2.34; Co 2.51 0.00 -2.34"}, "saddle of the hop in another direction": {"energy_over_the_lowest_site_eV": 0.791, "place": "a short bridge, on a row", "nearest_neighbours_A": "1 Co at 2.53, 1 Co at 2.54", "height_over_the_clean_slab's_outermost_atom_A": 2.16, "most_displaced_atom_of_the_slab": "Co, by 0.04 Å", "adatom's_Bader_charge_e": 0.33, "adatom's_Hirshfeld_moment_muB_along_the_top_layer's": -0.29, "change_in_the_work_function_eV": -0.24, "adatom's_rough_share_of_the_motion_along_the_path": 0.97, "atoms_around_the_adatom_A": "Sn 0.00 0.00 0.00; Co -1.29 0.00 -2.18; Co 1.30 0.00 -2.18; Co 0.01 -2.03 -2.76; Co 0.01 2.04 -2.76; Co -2.50 -2.04 -2.79; Co 0.01 0.00 -4.27; Co -2.50 2.05 -2.79; Co 2.52 -2.04 -2.79; Co 2.52 2.05 -2.79"}, "saddle of the exchange": {"energy_over_the_lowest_site_eV": 1.254, "nearest_neighbours_A": "3 Co at 2.61, 2 Co at 3.05, 1 Co at 3.08", "height_over_the_clean_slab's_outermost_atom_A": 1.46, "most_displaced_atom_of_the_slab": "Co, by 1.55 Å, with its neighbours 2 Co at 2.27, 1 Sn at 2.61 Å", "adatom's_Bader_charge_e": 0.15, "adatom's_Hirshfeld_moment_muB_along_the_top_layer's": -0.14, "change_in_the_work_function_eV": -0.19, "adatom's_rough_share_of_the_motion_along_the_path": 0.37, "atoms_around_the_adatom_A": "Sn 0.00 0.00 0.00; Co 0.00 -2.56 -0.49; Co -1.31 0.74 -2.14; Co 1.31 0.74 -2.14; Co -2.36 -1.36 -1.39; Co 2.36 -1.35 -1.39; Co 0.00 2.74 -1.40; Co -1.25 -1.36 -3.52; Co 1.25 -1.36 -3.52; Co -2.52 2.74 -1.45; Co 2.52 2.74 -1.45"}, "end of the exchange": {"nearest_neighbours_A": "3 Co at 2.67, 1 Co at 2.68, 1 Co at 2.69, 1 Co at 2.90, 1 Co at 2.93, 1 Co at 3.07, 1 Co at 3.08", "height_over_the_clean_slab's_outermost_atom_A": 0.74, "most_displaced_atom_of_the_slab": "Co, by 2.76 Å, with its neighbours 1 Co at 2.24, 1 Co at 2.29, 1 Co at 2.37, 1 Sn at 2.69 Å", "place": "in the place of the atom that it pushed out", "adatom's_Bader_charge_e": 0.16, "adatom's_Hirshfeld_moment_muB_along_the_top_layer's": -0.08, "change_in_the_work_function_eV": -0.34, "atoms_around_the_adatom_A": "Sn 0.00 0.00 0.00; Co 1.32 1.86 -1.38; Co -1.33 1.86 -1.38; Co 2.57 -0.18 -0.71; Co -2.58 -0.18 -0.71; Co -0.13 -2.63 0.55; Co 1.29 -2.24 -1.31; Co -1.33 -2.23 -1.37; Co 1.25 -0.21 -2.80; Co -1.26 -0.20 -2.81; Co 0.01 3.75 -0.78; Co 0.00 1.85 -3.53; Co 0.00 -2.22 -3.54"}}, "clean_surface": {"work_function_eV": {"RPBE": 4.54, "r²SCAN+rVV10": 4.82}, "top_layer's_d_band_centre_from_the_Fermi_level_eV": {"RPBE": {"Co": -1.37}}, "largest_Hirshfeld_moment_of_an_atom_muB": {"RPBE": 1.88, "r²SCAN+rVV10": 1.96}}, "free_atom": {"moment_muB": {"RPBE": 2.0, "r²SCAN+rVV10": 2.0}}, "run_times": ["r²SCAN+rVV10 relaxation of a bulk metal in the DFT code (2 atoms): 14 s on 8 vCPUs (AMD EPYC).", "r²SCAN+rVV10 relaxation of a clean slab (64 atoms): 392 s on 16 vCPUs (AMD EPYC).", "RPBE relaxation of a bulk metal in the DFT code (2 atoms): 13 s on 8 vCPUs (AMD EPYC).", "RPBE relaxation of a clean slab, 2 runs (64 atoms): 38 to 169 s each on 16 vCPUs (AMD EPYC).", "search for sites and paths on the learned potential PET-OMat-S v1.0.0 (65 atoms): 62 s on 8 vCPUs (Intel Xeon).", "RPBE single points that steer the search in the DFT code, 4 runs (65 atoms): 12 to 34 s each on one H100.", "search for sites and paths on the learned potential PET-OMat-S v1.0.0, corrected to the DFT points so far, 2 runs (65 atoms): 142 to 311 s each on 8 vCPUs (AMD EPYC, Intel Xeon).", "RPBE points that settle a minimum, and its search for lower states, in the DFT code, 2 runs (65 atoms): 25 to 32 s each on one H100.", "RPBE points that settle a saddle, and its search for lower states, in the DFT code, 3 runs (65 atoms): 29 to 34 s each on one H100.", "RPBE single point of a clean slab, with the search for lower states, in the DFT code (64 atoms): 175 s on 16 vCPUs (AMD EPYC).", "RPBE states of a free atom in the DFT code (1 atoms): 39 s on 8 vCPUs (AMD EPYC).", "RPBE single points for the adatom's vibrations in the DFT code, 3 runs (65 atoms): 25 to 30 s each on one H100.", "r²SCAN+rVV10 single point of a clean slab, with the search for lower states, in the DFT code (64 atoms): 408 s on 16 vCPUs (AMD EPYC).", "r²SCAN+rVV10 states of a free atom in the DFT code (1 atoms): 259 s on 8 vCPUs (AMD EPYC).", "r²SCAN+rVV10 points that settle a minimum, and its search for lower states, in the DFT code (65 atoms): 39 s on one H100.", "r²SCAN+rVV10 points that settle a saddle, and its search for lower states, in the DFT code, 3 runs (65 atoms): 38 to 55 s each on one H100."]}